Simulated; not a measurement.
{"film": "amorphous WO₃", "gas": "H₂O", "method": "Plane-wave PAW DFT in VASP 6.6.1, at Γ, in fixed periodic cells with one neutral molecule or atom of the gas. The learned potential PET-MAD-S 1.6, with D3, proposed the sites and paths, and chose the optimiser's steps. Any structure here was then relaxed on r²SCAN+rVV10's own forces, with a cutoff of 400 eV and VASP's standard PAW datasets for most non-metals. Those settings also gave the vibrations, and leave multiple bonds such as N₂'s about 1% too long. Energies are single points at those structures, with more accurate datasets and a cutoff of 600 eV, in r²SCAN+rVV10, rev-vdW-DF2, PBE0-D3(BJ) and r²SCAN. The last lacks long-range dispersion, and any of them may prefer another site or path than the first's. Spin is assumed to be absent. Energies have no zero-point or thermal term, unless they say so.", "cells": "The film is modelled by 6 periodic cells, with no surface, which were chosen from 7 for a low energy and a wide gap. First the learned potential PET-MAD-S 1.6 quenched them from the melt at a median of about 70 K/ps, with springs to keep hot anions from pairing. r²SCAN, in an earlier build of our DFT code, then aged each by keeping whichever of over 100 local disturbances lowered it, and r²SCAN+rVV10 relaxed it to zero stress. The cells that are wide enough to use are open ones, with large voids and many terminal O. This case tried 3 of them, with their atoms relaxed again in VASP.", "check_against_measurements": "This case has no verdict of its own. r²SCAN+rVV10's medians, with zero-point energy, were compared with measurements by marks that were set beforehand. For He, Ne, H₂, O₂, Ar and N₂ in plain, melt-quenched amorphous SiO₂ they're 0.07 eV from silica glass's heats of solution on average, and five bind too strongly. That passes the mark of 0.1 eV, but is 64% of their mean size, so it shows little more than that they're small. SiO₂ of ordinary density that was built by bond switching does the same.", "known_errors": "These are in r²SCAN+rVV10, with percentages of the values' mean size. A case's cells scatter by 0.12 eV (33%) on average, as a standard deviation, so a median of five is itself rough. In cells of 22 films, nearly all of light elements, eight k-points, relaxing at the final settings, or single points in a second code (our DFT code) each moved the value by at most 0.006 eV (under 2%) on average, as did eight copies of the cell with one molecule, in the learned potential. A harder search from another seed found a site more than 0.05 eV lower in 1 of 30 cells, by 0.38 eV (57% of that one).", "film_alone": {"atoms_in_a_cell": {"O": 81, "W": 27}, "density_g_per_cm3": 4.88, "median_gap_at_Γ_eV": {"r²SCAN+rVV10": 2.69, "rev-vdW-DF2": 2.37, "PBE0-D3(BJ)": 4.42, "r²SCAN": 2.69}}, "definitions": "A cell's energy of solution is that of moving one molecule or atom from the vacuum to the lowest site found in that cell, and is negative where it binds. The gas has to stay whole, with no new covalent bond, though it may bind to a metal's ion, and H₂O, NH₃, HF and H₂ to any cation. The potential relaxed it from dozens of starts in each cell, and r²SCAN+rVV10 from the lowest few of those. A real film also has rare sites that cells so small lack, which could hold the first of a gas more tightly. The gas's vibrations are harmonic, with the film held. One whose force constant is negative or under 0.05 eV/Å² is listed as soft, and is raised to that wherever it's used. The film's strain energy is that of its atoms as they stand, with the gas taken away, minus the relaxed film's. Two of the film's atoms count as bonded up to 0.33 Å beyond their covalent radii's sum, but not a metal to a metal, Si or Ge, nor two cations that only share an edge. A bond is listed as broken or made only if their distance also changes by more than 0.5 Å.", "cells_with_a_value": 3, "doubts": ["Some of these results are doubtful; see the notes after them."], "free_gas_in_r²SCAN+rVV10": {"bonds_Å": [0.964, 0.965], "wavenumbers_per_cm": [1610, 3790, 3910]}, "median_energy_of_solution_eV": {"r²SCAN+rVV10": -1.42, "rev-vdW-DF2": -1.27, "PBE0-D3(BJ)": -1.35, "r²SCAN": -1.26}, "methods_with_dispersion_agree": {"on_the_sign": true, "spread_eV": 0.15, "as_a_percent_of_r²SCAN+rVV10's": 11}, "r²SCAN+rVV10's_median_with_the_gas's_zero-point_energy_eV": -1.3, "by_cell": {"cell 1": {"energy_above_the_free_gas_eV": {"r²SCAN+rVV10": -1.42, "rev-vdW-DF2": -1.27, "PBE0-D3(BJ)": -1.35, "r²SCAN": -1.25}, "r²SCAN+rVV10": {"zero-point_energy_above_the_free_gas's_eV": 0.12, "gas's_wavenumbers_per_cm": [190, 290, 470, 600, 820, 940, 1630, 2950, 3340], "gas's_bonds_Å": [0.988, 1.006], "nearest_contacts_Å": "H···O 1.56, H···O 1.75, O···W 2.13, H···O 2.53, O···O 2.64, O···O 2.74", "gas's_Bader_charge": 0.09, "from_its_centre_to_the_untouched_film's_nearest_atom_Å": 2.36, "film's_largest_move_Å": "O 0.43", "film's_strain_energy_eV": 0.98, "film's_bonds_changed": "none", "gas's_atoms_from_its_centre_Å": "O 0.03 -0.06 -0.01; H -0.54 0.40 -0.67; H 0.14 0.56 0.78", "film's_atoms_within_4_Å_of_that_centre": "W 1.76 -1.11 -0.64; O 0.25 1.54 1.99; O 0.79 -1.10 -2.21; O -1.39 1.48 -1.75; O 1.42 -2.14 0.85; O 2.73 0.25 -0.35; O -1.08 -0.24 3.49; O 0.80 1.26 -3.39; W -0.63 1.48 3.48; O 1.65 -1.36 3.20; W -0.90 2.09 -3.28"}}, "cell 2": {"energy_above_the_free_gas_eV": {"r²SCAN+rVV10": -1.52, "rev-vdW-DF2": -1.34, "PBE0-D3(BJ)": -1.37, "r²SCAN": -1.34}, "r²SCAN+rVV10": {"zero-point_energy_above_the_free_gas's_eV": 0.12, "gas's_wavenumbers_per_cm": [200, 270, 400, 530, 620, 820, 1600, 3290, 3490], "gas's_bonds_Å": [0.983, 0.989], "nearest_contacts_Å": "H···O 1.72, H···O 1.92, O···W 2.18, H···O 2.52, O···O 2.63, H···O 2.79", "gas's_Bader_charge": 0.09, "from_its_centre_to_the_untouched_film's_nearest_atom_Å": 2.51, "film's_largest_move_Å": "O 1.11", "film's_strain_energy_eV": 0.61, "film's_bonds_changed": {"made": {"W–O": 2}}, "gas's_atoms_from_its_centre_Å": "O -0.03 0.02 0.05; H 0.84 0.40 -0.23; H -0.34 -0.67 -0.58", "film's_atoms_within_4_Å_of_that_centre": "W -0.78 -0.21 2.08; O -2.22 -0.81 1.10; O 2.03 1.62 -0.47; O 0.27 -1.86 1.87; O -1.46 -2.18 -0.98; O 0.74 0.79 2.65; O -0.05 2.92 0.65; O -1.68 1.46 2.05; O -2.57 1.91 -0.47; O -1.78 0.43 -2.69; W 1.74 3.00 0.52; W -2.64 -2.49 0.22; W -2.16 2.98 1.06; O -1.26 -0.99 3.59; W -2.56 1.91 -2.38"}}, "cell 3": {"energy_above_the_free_gas_eV": {"r²SCAN+rVV10": -1.4, "rev-vdW-DF2": -1.23, "PBE0-D3(BJ)": -1.3, "r²SCAN": -1.26}, "r²SCAN+rVV10": {"zero-point_energy_above_the_free_gas's_eV": 0.11, "gas's_wavenumbers_per_cm": [120, 290, 400, 460, 730, 980, 1570, 2720, 3780], "gas's_bonds_Å": [0.969, 1.019], "nearest_contacts_Å": "H···O 1.51, O···W 2.15, H···O 2.49, O···O 2.62, O···O 2.80, H···W 3.01", "gas's_Bader_charge": 0.09, "from_its_centre_to_the_untouched_film's_nearest_atom_Å": 2.31, "film's_largest_move_Å": "O 0.46", "film's_strain_energy_eV": 0.74, "film's_bonds_changed": "none", "gas's_atoms_from_its_centre_Å": "O 0.02 -0.03 -0.05; H -0.42 0.83 -0.06; H 0.18 -0.33 0.91", "film's_atoms_within_4_Å_of_that_centre": "W -0.77 -1.61 -1.28; O 0.17 -0.98 2.26; O -0.03 -2.64 0.01; O 0.05 -0.57 -2.62; O -2.38 -1.20 -0.92; O 2.60 -1.98 -0.57; O -2.62 1.84 1.86; W -0.97 -1.88 3.22; O -2.35 -0.59 3.08; O -1.52 -3.12 1.92"}}}, "notes_on_the_results": {"doubts": ["At cell 1's lowest site, the film's relaxation with the gas taken out failed, so that energy may include a settling of the film's own.", "At cell 2's lowest site, the film has settled 0.08 eV below its first form, even with the gas taken out, so that energy counts from the settled film."]}, "run_times": ["r²SCAN+rVV10 relaxation and vibrations of the free gas, in VASP (3 atoms): 507 s on 16 vCPUs (Intel Xeon).", "single points in r²SCAN+rVV10, then rev-vdW-DF2, then r²SCAN, then PBE0-D3(BJ), in VASP, 12 runs (3 to 111 atoms): 158 to 10,177 s each on 16 vCPUs (AMD EPYC, Intel Xeon).", "r²SCAN+rVV10 relaxation of the film alone, in VASP, 6 runs (108 atoms): 935 to 7,845 s each on 16 vCPUs (AMD EPYC, Intel Xeon).", "the search for sites and paths with the learned potential PET-MAD-S 1.6, 3 runs (111 atoms): 6,969 to 9,130 s each on 16 vCPUs (AMD EPYC, Intel Xeon).", "r²SCAN+rVV10 relaxation of the gas at a site, in VASP, 10 runs (111 atoms): 747 to 3,260 s each on 16 vCPUs (AMD EPYC, Intel Xeon).", "r²SCAN+rVV10 search for the saddle at a top, in VASP, 46 runs (111 atoms): 896 to 22,117 s each on 16 vCPUs (AMD EPYC, Intel Xeon).", "r²SCAN+rVV10 relaxations from both sides of the highest top, in VASP, 3 runs (111 atoms): 3,123 to 10,348 s each on 16 vCPUs (AMD EPYC).", "a relaxation of the film alone, in VASP, with no result: 5,628 s on 16 vCPUs (AMD EPYC).", "single points in r²SCAN+rVV10, in VASP, 6 runs (108 atoms): 751 to 1,618 s each on 16 vCPUs (AMD EPYC).", "r²SCAN+rVV10 vibrations of the gas in the held film, in VASP, 6 runs (111 atoms): 2,603 to 3,087 s each on 16 vCPUs (AMD EPYC, Intel Xeon).", "a search for the saddle at a top, in VASP, with no result as it passed its time limit, 2 runs: 28,804 s each on 16 vCPUs (AMD EPYC).", "r²SCAN+rVV10 search for the saddle at a top, in VASP, 2 runs (111 atoms): 8,690 to 25,329 s each on 32 vCPUs (AMD EPYC, Intel Xeon)."]}